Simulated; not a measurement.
{"formula": "Y5Pd2Sb", "space_group": "I4/mcm", "property": "optical response and colour of a metal", "method": {"name": "r²SCAN", "program": "dft", "known_error": "In our tests on 21 metals, its reflectance near 633 nm missed the measured one by 4 percentage points in the median, but by 19 to 28 in copper, TiN and AuAl₂, and in an earlier test by 38 in VN."}, "notes": ["The spectrum is that of independent particles, without local fields or spin–orbit coupling. The free electrons' damping isn't calculated, but taken as 0.1 eV. The transitions between bands are smeared by 0.1 eV, and their lifetimes, which would smooth peaks and dips, are left out.", "A reflectance is a flat surface's at normal incidence, and the colour is that of its mirror reflection in daylight. They and ε are means over polarisations. The film is free-standing and has that mean ε, and the sunlight is AM1.5G. The sphere is far smaller than the wavelength, and a value for a range is a mean over photon energy. The dip is the lowest clear local minimum from 390 to 750 nm, and its place is only rough.", "The lowest plasmon is taken as the first energy at which ε₁ rises through zero with an ε₂ under 2, or under 5 if that zero is sharp. The strongest peak of energy loss can lie far higher. Over 8 eV ε₁ often grazes zero, so the plasmon can be many eV wide, and another zero could have counted. Its energy hasn't been tested against measurement."], "structure": {"cell": {"a": 7.767, "c": 13.651}, "sites": [["Y", "4c", 0, 0, 0], ["Y", "16l", 0.1558, 0.6558, 0.1425], ["Pd", "8h", 0.3635, 0.8635, 0], ["Sb", "4a", 0, 0, 0.25]], "relaxed_in": "r²SCAN", "starting_structure": "a calculated one from the Materials Project"}, "values": {"unscreened_plasma_energy_of_free_electrons_eV": 1.92, "least_unscreened_plasma_energy_over_polarisations_eV": 1.86, "polarisation_of_plasmon_and_onset": "none, as they are those of the mean ε", "lowest_plasmon_eV": 12.92, "interband_onset_eV": null, "reflectance_percent": {"450 nm": 31, "550 nm": 47, "633 nm": 54, "650 nm": 55}, "permittivity_at_633_nm": {"ε1": -4.3, "ε2": 13}, "dip_in_reflectance": {"wavelength_nm": 440, "reflectance_percent": 30}, "interband_ε2": {"0.5 eV": 73, "0.75 eV": 50, "1 eV": 35, "1.25 eV": 29, "1.5 eV": 21, "2 eV": 12, "3 eV": 8.2, "5 eV": 7.1}, "plasmonic_quality_−ε1/ε2_at_633_nm": 0.33, "colour_CIELAB": {"L*": 74, "a*": 2, "b*": 17, "C*": 17}, "sunlight_absorbed_by_an_opaque_piece_percent": 46, "daylight_through_a_10_nm_film_percent": 42, "width_of_hyperbolic_range_eV": 0.0, "absorption_of_a_small_sphere_in_water_um2_per_um3": {"400 to 700 nm": 23, "700 to 1350 nm": 6.2}, "mean_interband_ε2_from_800_to_2500_nm": 39}, "ground_state": {"method": "r²SCAN", "program": "dft", "energy_above_hull_meV_per_atom": 4, "magnetic_order": "none"}, "notes_on_the_results": {"notes": ["The free electrons' plasma energy is 1.92 eV (1.9 across c and 2.0 along c). The mean ε₁ first rises through zero at 0.18 eV, but with an ε₂ of 152 that is too damped to count as a plasmon. The lowest zero that is sharp, or has little loss, is the plasmon at 12.92 eV.", "Up to 8 eV, the mean ε₂ of the transitions between bands has a local peak of 11 at 3.6 eV. It is already over 1 at 0.3 eV, the lowest energy that is looked at, so no onset is given. A clear window, in which it stays under 1 just above the plasmon, is looked for only where the plasmon lies under 5 eV.", "At 633 nm, depending on the polarisation, it reflects 53% across c and 57% along c, a contrast of 5 points by the unrounded values.", "Between 0.5 and 5 eV, a small sphere of it in water absorbs with its most prominent peak at 2.44 eV, where its cross-section for each volume is 30 μm² per μm³ and ε is −3.3 + 7.0i for the polarisation that absorbs most. By 5 eV that cross-section has risen further, to 70. The sphere's plasmon needs ε₁ near −3.5 and a small ε₂.", "From 0.3 eV, the lowest energy that is looked at, to 0.70 eV, ε₁ is negative for one polarisation and positive for another, and that is the widest of several such stretches. But to count as hyperbolic it has to be larger in size than ε₂ in both, and no such range is 0.05 eV wide. Within that stretch it comes nearest at 0.51 eV, where ε is 22 + 77i across c and −20 + 71i along c."]}, "run_times": {"this_property": ["r²SCAN single point with independent-particle optics (16 atoms, 144 k-points, 36-point k-mesh for the optics, 291 bands, k·p interpolation between the k-points): 2.7 min on 4 vCPUs (AMD EPYC)."]}}